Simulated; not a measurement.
{"formula": "NiPt", "space_group": "P4/nmm", "property": "band gap", "method": {"name": "HSE06, without phonons or spin–orbit coupling", "program": "dft", "known_error": "In our tests HSE06 closed several narrow gaps, of up to 0.3 eV, and an optical one of 0.75 eV. A zero can also be false where the real crystal has a lower symmetry."}, "notes": ["The remaining notes are on the crystal's structure and ground state.", "r²SCAN can give a metal moments that are too large, or that the real one lacks, and can choose the wrong order."], "caution": "The crystal's structure or ground state is in some doubt; see the notes after the results.", "values": {"band_gap_eV": 0.0}, "measured": ["Measured on Pt0.5Ni0.5 (alloy, disordered fcc, Fm-3m): band gap 0 eV (a metal, no gap)."], "structure": {"origin_choice": 2, "cell": {"a": 2.715, "c": 7.082}, "sites": [["Ni", "2c", 0.25, 0.25, 0.1043], ["Pt", "2c", 0.25, 0.25, 0.6476]], "relaxed_in": "r²SCAN", "starting_structure": "a calculated one from the Alexandria database"}, "ground_state": {"method": "r²SCAN", "program": "dft", "energy_above_hull_meV_per_atom": 70, "band_gap_eV": 0.0, "band_gap_with_spin_orbit_eV": 0.0, "magnetic_order": "ferromagnetic"}, "notes_on_the_results": {"notes": ["Neither spin has a gap at the Fermi level in HSE06.", "The remaining notes are on the crystal's structure and ground state.", "The crystal lies 70 meV per atom above another structure of this formula, one from the Materials Project in space group P4/mmm."]}, "run_times": {"this_property": ["HSE06 single point with band energies (4 atoms, 288 k-points, bands at 7 k-points, spin-polarised): 19 s on 16 vCPUs (AMD EPYC).", "HSE06 single point (4 atoms, 288 k-points, spin-polarised): 14 s on 16 vCPUs (AMD EPYC).", "Together these used 8.8 vCPU-minutes."]}}